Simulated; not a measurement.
{"property": "adsorption energy", "adsorbate": "MeSH", "adsorbate_name": "methanethiol", "adsorbate_formula": "CH4S", "surface": "TiN(111), with a full layer of O in the places of the next N", "series": ["Adsorption of H2S and the thiols, RSH, on TiN(111), with a full layer of O in the places of the next N, changing the group R", "Adsorption of MeSH on TiN(111), changing how the surface is ended"], "definition": "The energy of the slab with one adsorbate, less those of the relaxed clean slab and the free adsorbate, so that a negative one means binding. It has no zero-point, thermal or spin–orbit term.", "method": "Plane-wave PAW DFT, with a dipole correction and Gaussian smearing of 0.2 eV, extrapolated to none. r²SCAN+rVV10 relaxed the slabs at a cutoff of 570 eV with a shifted 2×2 mesh, and their energies are single points with a shifted 3×3 mesh. rev-vdW-DF2, vdW-DF2 and RPBE each relaxed the lowest structure and its references again, with no search of its own (so a looser form may be lower in it) and with the slab scaled to its own lattice, at 510 eV (570 for vdW-DF2). The free adsorbate is in a box, at Γ with 0.01 eV of smearing. The DFT code's cutoffs are the middle of a smooth edge, and its single points have its search for lower electronic states. The slab's runs have no spin.", "slab": "The slab was cut from the bulk crystal, with 7 atomic layers, of which 4 are Ti. The lowest 3 are held at the bulk's places. A held layer of O covers its back. Its cell has 48 Ti, 36 N and 24 O, and one adsorbate on one side, which is 1.08 per nm².", "search": "The learned potential PET-MAD with D3 and another learned potential proposed poses from 208 starts and 48 further moves. DFT took a few steps in 10 trials, and went on to relax 4. The search was for the whole molecule, and didn't look for its reactions, whose products may lie much lower. Starts were put in contact, so a barrier may lie between the gas and a structure here.", "known_errors": "This sort of face wasn't checked against measurements. On others r²SCAN+rVV10 mostly bound small adsorbates too strongly, with mean errors of 23% for atoms, radicals and CO on bare metals, 31% for other molecules there and 41% on bare conducting compounds. Against the RPA on its own structures, on Cu, Ru, Mo and TiN, r²SCAN+rVV10 bound molecules more strongly by 0.42 eV on average (44%, in 38 cases), and atoms and radicals by 0.45 eV (12%, in 17). rev-vdW-DF2 did so by 21% and 13%. In 70 random cases, two searches that were at least as thorough as this one differed by over 0.05 eV in five (by up to 1.2 eV, or about 50%), and in a sixth only one of them found a minimum with the molecule whole. So a lower structure is missed in a few per cent or more. In 25 cases, 1.3 to 2 times the area moved the energy by 0.02 eV on average (1%), and 0.19 at most. On ten metallic faces two more held layers moved CO's and O's energies by 0.06 eV on average (2%), and by 0.13 at most.", "notes": ["The full, ordered layer is an idealised ending."], "doubts": ["Some of these results are doubtful; see the notes after them."], "adsorption_energy_eV": {"r²SCAN+rVV10": -0.41, "rev-vdW-DF2": -0.36, "vdW-DF2": -0.8, "RPBE": -0.04}, "agreement": "The 4 functionals agree on the sign. They span 0.76 eV, or 185% of r²SCAN+rVV10's value.", "in_r²SCAN+rVV10": {"geometry": {"about": "A bond here is a distance within 0.4 Å of the sum of two covalent radii, or 0.3 Å with H.", "binding": "Its S is bonded to 1 Ti of the surface.", "bonds_to_the_surface": {"adsorbate S (which had bonds to 1 C and 1 H) to surface Ti (which had 3 N and 3 O among its neighbours)": {"ang": [2.68], "bond_index_ICOBI": [0.42]}}, "height_of_its_lowest_S_over_the_outermost_O_ang": 2.27, "its_most_changed_bonds_free_and_adsorbed_ang": {"S–C": [[1.813, 1.808]], "S–H": [[1.342, 1.346]], "C–H": [[1.088, 1.087], [1.088, 1.089], [1.087, 1.087]]}, "angles_free_and_adsorbed_deg": {"at its bonded S": [[97.0], [97.9]]}, "largest_move_in_the_slab_but_for_H_ang": {"Ti": 0.53}, "shortest_distance_to_its_periodic_images_ang": 7.59}, "parts_of_the_energy_eV": {"straining_the_slab": 0.53, "straining_the_adsorbate": 0.01, "joining_the_two_in_those_shapes": -0.95}, "rVV10's_term_within_the_whole_eV": -0.24, "bader_charges_e": {"net_on_the_adsorbate's_atoms": 0.18, "at_its_closest_bonds_before_and_after": {"adsorbate S (which had bonds to 1 C and 1 H)": [0.02, 0.07], "surface Ti (which had 3 N and 3 O among its neighbours)": [2.09, 2.16]}}, "dipole_of_the_free_adsorbate_debye": 1.59, "work_function_clean_and_covered_eV": [5.64, 4.45], "d_band_centre_of_the_clean_site_from_the_fermi_level_eV": {"Ti": 0.69}, "vibrations": {"about": "Harmonic and unscaled. The slab is fixed but for atoms bonded to the adsorbate (unless 6.5 or more times as heavy as their partner), so some modes are partly the slab's. The zero-point change is with all of it fixed. The adsorbed list has only modes with over 12% of their kinetic energy on the adsorbate. Modes against the surface are rough, and those under 100 cm⁻¹ aren't listed.", "free_per_cm": [3139, 3135, 3045, 2685, 1483, 1469, 1348, 1098, 976, 801, 710, 241], "adsorbed_per_cm": [3155, 3149, 3049, 2658, 1468, 1456, 1341, 1090, 975, 802, 709, 523, 206, 190, 168, 129], "change_of_zero_point_energy_on_adsorption_eV": 0.06}, "structure": {"about": "In Å, from the slab's nearest atom, with z along the outward normal.", "cell_ang": [[10.347, 0.0, 0.0], [-5.174, 8.961, 0.0], [0.0, 0.0, 30.0]], "adsorbate": ["C 1.45 0.03 2.77", "S 0.90 1.67 2.25", "H 0.88 -0.74 2.24", "H 2.50 -0.04 2.49", "H 1.34 -0.08 3.84", "H -0.42 1.49 2.42"], "nearest_atoms_of_the_slab": ["O 0.00 0.00 0.00", "Ti 0.89 1.56 -0.43", "O -0.01 3.11 0.00", "O 2.69 1.54 0.01", "O 2.62 -1.44 -0.03", "O -2.56 1.55 -0.03", "O 0.02 -2.93 -0.03", "Ti 0.91 -1.45 -1.04", "Ti 3.49 0.04 -1.04", "O 5.21 0.06 -0.03"]}}, "as_the_other_functionals_relaxed_it": {"rev-vdW-DF2": {"lattice_longer_by_percent": 0.1, "bond_from_its_S_to_Ti_ang": 2.7}, "vdW-DF2": {"lattice_longer_by_percent": 2.5, "binding": "Its S is bonded to 1 Ti of the surface. Within the slab 3 Ti–N bonds opened.", "bond_from_its_S_to_Ti_ang": 2.58}, "RPBE": {"lattice_longer_by_percent": 1.2, "binding": "Its S is bonded to 1 Ti of the surface. Within the slab 3 Ti–N bonds opened.", "bond_from_its_S_to_Ti_ang": 2.59}}, "orbital_levels_from_the_vacuum_eV": {"about": "An empty level within 1.2 eV of the vacuum is left out.", "r²SCAN+rVV10": {"free_adsorbate": {"highest_filled": -5.79}}}, "notes_on_the_results": {"doubts": ["In vdW-DF2 the adsorbate moved the slab otherwise than in r²SCAN+rVV10, by up to 1.0 Å.", "In RPBE the adsorbate moved the slab otherwise than in r²SCAN+rVV10, by up to 0.9 Å."]}, "runs_below": "They are those on the slab with its adsorbate, and any that ran out of memory. The references' had like inputs, and are left out with their warnings. The first steps were stopped after six on purpose, which the DFT code can call a failure.", "run_times": ["relaxations with a learned potential, and not DFT (114 atoms): 18 s on one shared H100.", "search for poses with the learned potential PET-MAD-S 1.6.0 and D3 (114 atoms): 798 s on 16 vCPUs (Intel Xeon).", "r²SCAN+rVV10 first steps from several poses in the DFT code, 3 runs (114 atoms): 572 to 1,324 s each on 8 vCPUs (Intel Xeon).", "r²SCAN+rVV10 relaxation, 4 runs (114 atoms): 213 to 678 s each on 8 vCPUs (AMD EPYC, Intel Xeon).", "r²SCAN+rVV10 forces at displaced structures, for vibrations, in the DFT code (114 atoms): 6,924 s on 8 vCPUs (Intel Xeon).", "run in the DFT code that needed more memory, 2 runs: 558 to 801 s each on 8 vCPUs (AMD EPYC).", "r²SCAN+rVV10 single point (114 atoms): 856 s on 16 vCPUs (Intel Xeon).", "rev-vdW-DF2 relaxation (114 atoms): 136 s on 8 vCPUs (AMD EPYC).", "rev-vdW-DF2 single point (114 atoms): 126 s on 8 vCPUs (AMD EPYC).", "vdW-DF2 relaxation (114 atoms): 570 s on 8 vCPUs (AMD EPYC).", "vdW-DF2 single point (114 atoms): 164 s on 8 vCPUs (AMD EPYC).", "RPBE relaxation (114 atoms): 714 s on 8 vCPUs (AMD EPYC).", "RPBE single point (114 atoms): 231 s on 8 vCPUs (Intel Xeon)."]}